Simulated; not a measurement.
{"formula": "La8RhAg2", "space_group": "C2/m", "property": "optical response and colour of a metal", "method": {"name": "r²SCAN", "program": "dft", "known_error": "In our tests on 21 metals, its reflectance near 633 nm missed the measured one by 4 percentage points in the median, but by 19 to 28 in copper, TiN and AuAl₂, and in an earlier test by 38 in VN."}, "notes": ["The spectrum is that of independent particles, without local fields or spin–orbit coupling. The free electrons' damping isn't calculated, but taken as 0.1 eV. The transitions between bands are smeared by 0.1 eV, and their lifetimes, which would smooth peaks and dips, are left out.", "A reflectance is a flat surface's at normal incidence, and the colour is that of its mirror reflection in daylight. They and ε are means over polarisations. The film is free-standing and has that mean ε, and the sunlight is AM1.5G. The sphere is far smaller than the wavelength, and a value for a range is a mean over photon energy.", "r²SCAN misplaces the f levels of La, so the transitions from or to them are unreliable.", "The lowest plasmon is taken as the first energy at which ε₁ rises through zero with an ε₂ under 2, or under 5 if that zero is sharp. The strongest peak of energy loss can lie far higher. Over 8 eV ε₁ often grazes zero, so the plasmon can be many eV wide, and another zero could have counted. Its energy hasn't been tested against measurement."], "structure": {"cell": {"a": 18.448, "b": 5.076, "c": 7.426, "beta": 93.56}, "sites": [["La", "4i", 0.0904, 0, 0.4641], ["La", "4i", 0.1477, 0, 0.9899], ["La", "4i", 0.2893, 0, 0.6673], ["La", "4i", 0.4861, 0, 0.2265], ["Rh", "2a", 0, 0, 0], ["Ag", "4i", 0.3121, 0, 0.255]], "relaxed_in": "r²SCAN", "starting_structure": "a calculated one from the Alexandria database"}, "values": {"unscreened_plasma_energy_of_free_electrons_eV": 2.43, "least_unscreened_plasma_energy_over_polarisations_eV": 2.11, "polarisation_of_plasmon_and_onset": "in the direction in which the crystal conducts best", "lowest_plasmon_eV": 10.5, "interband_onset_eV": null, "reflectance_percent": {"450 nm": 55, "550 nm": 63, "633 nm": 66, "650 nm": 66}, "permittivity_at_633_nm": {"ε1": -11, "ε2": 19}, "interband_ε2": {"0.5 eV": 93, "0.75 eV": 63, "1 eV": 48, "1.25 eV": 37, "1.5 eV": 29, "2 eV": 18, "3 eV": 9.6, "5 eV": 4.5}, "plasmonic_quality_−ε1/ε2_at_633_nm": 0.56, "colour_CIELAB": {"L*": 83, "a*": 0, "b*": 7, "C*": 7}, "sunlight_absorbed_by_an_opaque_piece_percent": 35, "daylight_through_a_10_nm_film_percent": 28, "width_of_hyperbolic_range_eV": 0.0, "absorption_of_a_small_sphere_in_water_um2_per_um3": {"400 to 700 nm": 20, "700 to 1350 nm": 4.3}, "mean_interband_ε2_from_800_to_2500_nm": 50}, "ground_state": {"method": "r²SCAN", "program": "dft", "energy_above_hull_meV_per_atom": 36, "magnetic_order": "none"}, "notes_on_the_results": {"notes": ["The free electrons' plasma energy is 2.43 eV (2.6 along b, 2.6 at 28° from c and 2.1 at 31° from a). The plasmon is given for light polarised in the direction in which the crystal conducts best. With the transitions between bands, the lowest plasmon lies at 10.50 eV, where that polarisation's ε₁ rises through zero and ε₂, with the free electrons' part, is 0.72.", "For light polarised in the direction in which the crystal conducts best, the ε₂ of the transitions between bands is already over 1 at 0.3 eV, the lowest energy that is looked at, so no onset is given. A clear window, in which it stays under 1 just above the plasmon, is looked for only where the plasmon lies under 5 eV.", "At 633 nm, depending on the polarisation, the reflectance runs from 64 to 68%, a contrast of 4 points.", "The absorption of a small sphere of it in water has no strong, clear peak between 0.5 and 5 eV, but rises to 116 μm² per μm³ by 5 eV. The sphere's plasmon needs ε₁ near −3.5 and a small ε₂."]}, "run_times": {"this_property": ["r²SCAN single point with independent-particle optics (11 atoms, 200 k-points, 100-point k-mesh for the optics, 267 bands, k·p interpolation between the k-points): 71 s on 16 vCPUs (AMD EPYC)."]}}